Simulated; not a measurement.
{"formula": "HgCd3Te4", "space_group": "P-4m2", "property": "vacancy", "of": {"defect": "Cd vacancy", "site": ["Cd", "2f", 0.5, 0.5, 0.2501], "charge": 0}, "method": {"name": "r²SCAN+rVV10 supercell, relaxed in a fixed cell", "program": "dft", "known_error": "In 25 pure metals the vacancy's energy was 0.3 eV from the measured one on average and up to 1.1 eV off, and five vacancies other than O's in compounds with a gap were 0.2 to 1.1 eV too low; no alloy or metallic compound was checked, and of magnetic compounds only two oxides, whose O vacancies were 0.3 and 0.9 eV too high."}, "notes": ["It is in a supercell of 64 atoms that repeats every 13.0 Å.", "In the compound the chemical potential of Cd is at most its element's, and wherever it is lower, the vacancy costs less by as much.", "This functional tends to spread holes that may really be localised, with a distortion and a deep level, and no starting structure was made to localise a single one.", "Only the neutral defect was calculated, though in a crystal with a gap a charged one may cost less.", "An element's sites are numbered in the order in which the structure lists them.", "The values leave out spin–orbit coupling.", "The remaining notes are on the crystal's structure and ground state.", "The ground state's two gaps alone don't show whether spin–orbit coupling has inverted the bands.", "Without spin–orbit coupling, a narrow gap in r²SCAN+rVV10 of a compound of Sb, Te, Hg or Tl can be too wide as well as too narrow.", "With spin–orbit coupling a gap in r²SCAN+rVV10 is usually too narrow, unless the bands are inverted, so it needn't be nearer the real one than the gap without."], "caution": "Some of these results are doubtful; see the notes after them.", "values": {"formation_energy_with_its_atom_put_in_its_element_eV": 2.4, "the_same_with_no_atom_moved_eV": 2.97, "element_as": "hcp Cd (space group P6_3/mmc)", "change_of_net_moment_muB": 0.0}, "structure": {"cell": {"a": 4.611, "c": 13.03}, "sites": [["Hg", "1a", 0, 0, 0], ["Cd", "1d", 0, 0, 0.5], ["Cd", "2f", 0.5, 0.5, 0.2501], ["Te", "2g", 0, 0.5, 0.1256], ["Te", "2g", 0, 0.5, 0.625]], "relaxed_in": "r²SCAN+rVV10", "starting_structure": "a calculated one from the Alexandria database"}, "ground_state": {"method": "r²SCAN+rVV10", "program": "dft", "energy_above_hull_meV_per_atom": 3, "magnetic_order": "none"}, "notes_on_the_results": {"notes": ["Of the sites that DFT relaxed, the cheapest is Cd2.", "Relaxing moves the nearest atoms: 4 Te by 0.33 Å inwards on average.", "The crystal's gap in r²SCAN+rVV10 is 0.71 eV, and the vacancy leaves 2.0 holes in the valence band or near it. Electrons or holes crowd the band of so small a cell, and an estimate of that, 0.14 eV, has been taken off the energy. Even so, the vacancy's energy can lie 0.5 eV from a lone one's.", "A learned potential (PET-OMat) gave DFT its first guesses, and found no other low minimum by pushing the atoms around this vacancy. From the undistorted crystal, DFT reached the same energy. Five further starting structures for DFT had a new bond between two of the vacancy's anions. Those gave no clearly lower form. Also relaxed: Cd1 from its first guess, 0.12 eV higher (its largest move is Te's 0.31 Å); Cd2 from a starting structure with bonded anions, 0.26 eV higher (its largest move is Te's 0.96 Å and its shortest new contact is Te–Te at 2.81 Å); Cd2 from a starting structure with bonded anions, 0.39 eV higher (its largest move is Te's 0.90 Å and its shortest new contact is Te–Te at 2.82 Å); Cd2 from a starting structure with bonded anions, 0.44 eV higher; Cd1 from a starting structure with bonded anions, 0.56 eV higher. A hybrid might put the form with bonded anions lowest, since a functional without exact exchange favours holes that are spread out. HSE with 34.5% exact exchange and spin–orbit coupling puts the Te–Te pair of CdTe's Cd vacancy 0.52 eV under the tetrahedral form (Kavanagh et al., arXiv:2103.00984)."]}, "run_times": {"this_property": ["The learned potential PET-OMat, relaxations of a supercell with a vacancy (63 atoms, 2 defect positions): 38 s on 16 vCPUs (AMD EPYC).", "r²SCAN+rVV10 relaxation in a fixed cell, 10 runs (9 k-points): from 49 s (63 atoms, 4 steps) to 4.2 min (63 atoms, 10 steps) on 16 vCPUs (AMD EPYC), summing to 16 min.", "r²SCAN+rVV10 single point, 22 runs (63 atoms): from 35 s (9 k-points) to 2.4 min (9 k-points, spin-polarised) on 16 vCPUs (AMD EPYC), summing to 32 min.", "r²SCAN+rVV10 single point (8 atoms, 72 k-points): 12 s on 4 vCPUs (AMD EPYC).", "Together these used 13 vCPU-hours.", "Its runs, timed or not, include those on the perfect crystal, but not any shared ones behind its element's energy."]}}